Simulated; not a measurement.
{"formula": "RbAuI3", "space_group": "C2/m", "property": "relaxed structure and ground state", "method": {"name": "revPBE", "program": "dft", "in_general": "The crystal is relaxed with density functional theory in a plane-wave PAW code, using revPBE, a GGA functional, with spin. DFT starts from a learned potential's guess (PET-MAD or PET-OMat) where that lies near the starting structure, and from the starting structure too where the guess goes far. A few collinear magnetic orders are tried wherever a moment survives, and the relaxation keeps the starting symmetry unless such an order lowers it. All this is at 0 K, for perfectly ordered crystals, without zero-point energy, spin–orbit coupling, a Hubbard U or long-range dispersion forces.", "caveats": ["Spin–orbit coupling, which is left out, may narrow this gap. In our tests on 207 iodides, pooled over methods from PBE and r²SCAN to hybrids and G₀W₀, it took 0.2 eV off the gap in the median, and up to 0.5."]}, "values": {"volume_Å3_per_atom": 54.49, "density_g_per_cm3": 4.04, "formation_energy_eV_per_atom": -0.703, "band_gap_eV": 0.86, "least_direct_gap_eV": 0.93, "magnetic_order": "none"}, "structure": {"cell": {"a": 13.555, "b": 8.427, "c": 10.068, "beta": 108.62}, "sites": [["Rb", "4i", 0.1984, 0, 0.7251], ["Au", "2a", 0, 0, 0], ["Au", "2d", 0, 0.5, 0.5], ["I", "4i", 0.2013, 0, 0.1099], ["I", "8j", 0.0648, 0.2741, 0.3578]], "relaxed_in": "revPBE", "starting_structure": "a measured one from the Crystallography Open Database", "before_relaxation": {"space_group": "C2/m", "cell": {"a": 13.594, "b": 7.932, "c": 8.725, "beta": 119.74}, "sites": [["Rb", "4i", 0.2328, 0, 0.7357], ["Au", "2a", 0, 0, 0], ["Au", "2d", 0, 0.5, 0.5], ["I", "4i", 0.2172, 0, 0.1493], ["I", "8j", 0.0357, 0.2656, 0.3177]]}}, "measured": ["Measured at 295 K: a = 13.594 Å, b = 7.932 Å, c = 8.725 Å and β = 119.74° (Matsushita et al., Acta Crystallographica E, 2005; COD 2206809). The relaxed volume is 33.4% larger. In the measured cell, the relaxed fractional coordinates put the farthest atom 0.43 Å from its measured place. One Rb atom's 9 nearest I in the measured crystal lie at a mean of 3.94 Å, and in the relaxed one the same atoms lie at a mean of 4.20 Å. Either the calculation or the measurement may be at fault, since published coordinates are often much less sure than the cell."], "notes_on_the_results": {"notes": ["Relaxed RbAuI₃: space group C2/m, 10 atoms in the primitive cell, 54.49 Å³ per atom, 4.04 g/cm³", "Neighbours: Rb has 9 I at 3.86 to 4.57 Å and 1 Au at 4.43 Å. Au1 has 2 I at 2.60 Å (180° apart). Au2 has 4 I at 2.69 Å [AuI₄ square]. I1 has 1 Au at 2.60 Å and 3 Rb (1 at 3.86 and 2 at 4.57 Å). I2 has 1 Au at 2.69 Å and 3 Rb (1 at 4.04, 1 at 4.11 and 1 at 4.24 Å).", "DFT ends in this structure from a learned potential's guess, which lay near the starting structure.", "Formation energy: −0.703 eV per atom, from bcc Rb (space group Im-3m), fcc Au (space group Fm-3m) and solid I₂ (space group Cmce).", "Magnetism: no moments survive from a start with parallel spins.", "Band gap (revPBE): 0.86 eV, indirect, from the zone-boundary point k = (1, 0, 0) to the zone-boundary point k = (0.5, 0.5, 0). The least direct gap is 0.93 eV, at the zone-boundary point k = (0.5, 0.5, 0). Spin–orbit coupling, which is left out, may narrow this gap. In our tests on 207 iodides, pooled over methods from PBE and r²SCAN to hybrids and G₀W₀, it took 0.2 eV off the gap in the median, and up to 0.5. Here k is in the reciprocal axes of the conventional cell."]}, "run_times": {"this_calculation": ["revPBE single point, 2 runs (10 atoms): 17 s (24 k-points, spin-polarised) and 27 s (120 k-points) on 4 vCPUs (Intel Xeon).", "revPBE relaxation, 2 runs (10 atoms): 19 s (36 k-points, 2 steps) and 97 s (48 k-points, 13 steps) on 4 vCPUs (Intel Xeon).", "revPBE relaxation (10 atoms, 72 k-points, 2 steps): 18 s on 16 vCPUs (Intel Xeon).", "revPBE single point with band energies (10 atoms, 48 k-points, bands at 91 k-points): 14 s on 16 vCPUs (Intel Xeon).", "revPBE single point with band energies (10 atoms, 48 k-points, bands at 41 k-points): 25 s on 4 vCPUs (Intel Xeon).", "Together these used 21 vCPU-minutes."]}}